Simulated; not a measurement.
{"formula": "VSb2O5", "space_group": "C2/c", "property": "effective masses", "method": {"name": "r²SCAN+U without spin–orbit coupling or phonons, as the bare bands' conductivity masses, averaged over each edge's carriers at 300 K", "program": "The DFT code and BoltzTraP2 26.3.1"}, "notes": ["A carrier's mass is the harmonic mean over directions.", "The distance to the next band is the least at one k-point, among the states within 0.1 eV of the edge.", "The masses are averaged over magnetic domains.", "Spin–orbit coupling on its heavy atoms can change the masses markedly.", "The moments are held in their order, which a real crystal may have lost at 300 K. Another order, even of nearly the same energy, can halve or double a heavy mass.", "Values are capped at 50 mₑ. A heavier mass is only rough, and the interpolation's noise can make it far too light.", "These masses can depend strongly on the U, and with the same U two codes differed by a quarter in one of our tests. Real carriers in such a crystal may hop as small polarons, which are left out.", "The remaining notes are on the crystal's structure and ground state.", "r²SCAN+U can choose the wrong magnetic order, or give one to a crystal that really has none.", "A U can give moments to a compound with one d electron that really has none, as it does the metal SrVO₃, and VO₂, whose ions really pair."], "caution": "Some of these results are doubtful; see the notes after them.", "values": {"electron_mass_mₑ": 1.1, "electron_masses_by_direction_mₑ": {"at 3° from c": 0.72, "along b": 1.0, "at 3° from the normal to the bc plane": 2.5}, "electron_density_of_states_mass_mₑ": 3.6, "effective_density_of_conduction_states_at_300_K_per_cm3": 1.7e+20, "distance_to_the_next_conduction_band_of_its_spin_eV": 0.0, "hole_mass_mₑ": 11, "hole_masses_by_direction_mₑ": {"at 2° from c": 4.8, "at 2° from the normal to the bc plane": 17, "along b": "over 50"}, "hole_density_of_states_mass_mₑ": 11, "effective_density_of_valence_states_at_300_K_per_cm3": 9.7e+20, "distance_to_the_next_valence_band_of_its_spin_eV": 0.0}, "structure": {"cell": {"a": 18.068, "b": 4.887, "c": 5.511, "beta": 95.34}, "sites": [["V", "4e", 0, 0.1297, 0.25], ["Sb", "8f", 0.161, 0.2182, 0.6516], ["O", "4e", 0, 0.4563, 0.25], ["O", "8f", 0.0708, 0.0006, 0.0239], ["O", "8f", 0.2055, 0.09, 0.3528]], "relaxed_in": "r²SCAN+U (U = 1 eV on V)", "starting_structure": "a measured one from the Crystallography Open Database"}, "ground_state": {"method": "r²SCAN+U", "program": "dft", "energy_above_hull_meV_per_atom": 15, "magnetic_order": "antiferromagnetic"}, "notes_on_the_results": {"notes": ["Holes: 4.76 mₑ at 2° from c, 16.9 at 2° from the normal to the bc plane and 170 along b, with a harmonic mean of 10.9. Their density-of-states mass, with all bands and valleys, is 11.5 mₑ. At the edge's own wavevector, the next band of its spin lies 0.01 eV lower. Among the states within 0.1 eV of the edge, that vertical distance falls to zero.", "The magnetic cell is twice as large as the crystal's primitive cell. That folds the bands, so the next band can be the same one, brought from another wavevector."], "on_the_method": {"known_error": "We have no test on magnets or on bands as narrow as its holes', whose masses depend strongly on the functional and the U, and whose real carriers often hop as small polarons."}}, "run_times": {"this_property": ["r²SCAN+U single point with band energies, 6 runs (32 atoms, 80 k-points, spin-polarised): from 27 s (bands at 1 k-point) to 2.4 min (bands at 293 k-points) on 16 vCPUs (AMD EPYC), summing to 9.7 min.", "BoltzTraP2, band interpolation and Boltzmann transport (32 atoms, 14 bands, 573 irreducible k-points): 8 s on 4 vCPUs (AMD EPYC).", "Together these used 2.6 vCPU-hours."]}}